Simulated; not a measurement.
{"formula": "AgInP2Se6", "space_group": "P-31c", "property": "point defect", "of": {"defect": "Br on Se's site"}, "method": {"name": "HSE06 supercell at one k-point, with the atoms held where r²SCAN+rVV10 left them after a search in PBEsol, and corrected for its size", "program": "VASP 6.6.1, with our DFT code for the band gap and the permittivities, and pydefect 0.10.1 for the correction"}, "notes": ["Charges from +3 to −1 were calculated, in a supercell of 60 atoms whose images lie 11.2 Å apart. There, at one mean-value k-point, away from Γ, VASP relaxed 16 defect structures with PBEsol, and then, with r²SCAN+rVV10, the best at each charge that the defect held. A relaxation stops, often at its first step in the second functional, once it is predicted to gain under 4 meV more in the first or 8 meV in the second, and that gain is counted. One that runs out of steps may have up to 50 meV left. The size correction (after Kumagai and Oba) uses a static permittivity of 6.7 to 16.1 by axis.", "Only the nearest neighbours are listed, so longer bonds may be left out.", "The remaining notes are on the crystal's structure and ground state.", "r²SCAN+rVV10 puts Cu's and Ag's filled d levels too high, so such a compound's gap is typically 0.6 to 1.1 eV too narrow, and can close."], "caution": "Some of these results are doubtful; see the notes after them.", "structure": {"cell": {"a": 6.492, "c": 13.416}, "sites": [["Ag", "2c", "1/3", "2/3", 0.25], ["In", "2a", 0, 0, 0.25], ["P", "4f", "1/3", "2/3", 0.6656], ["Se", "12i", 0.0159, 0.3373, 0.6183]], "relaxed_in": "r²SCAN+rVV10", "starting_structure": "a measured one from the Crystallography Open Database"}, "values": {"host_band_gap_eV": 1.45, "stable_charges": [1, -1], "further_charges_may_be_stable": true, "transition_levels": [{"charges": "+1/-1", "above_valence_band_eV": 0.98, "below_conduction_band_eV": 0.47}]}, "ground_state": {"method": "r²SCAN+rVV10", "program": "our DFT code", "energy_above_hull_meV_per_atom": 0, "magnetic_order": "none"}, "notes_on_the_results": {"notes": ["VASP then ran HSE06 on four of the defect's structures and on the perfect cell, with the atoms held. Those are the states that were stable in r²SCAN or might become so, and the hybrid hasn't tested any other charge. The valence-band top is the perfect cell's highest level, moved by r²SCAN's step from its k-point to the true top, and the gap of 1.4 eV is HSE06's by our DFT code.", "As the Fermi level rises through the gap, the defect's charge goes from +1 to −1. (+1/−1) lies 0.98 eV above the valence-band top and 0.47 eV below the conduction-band bottom. It takes more than one electron at once, but there the charge 0 lies 0.08 eV higher, so near that a negative U isn't shown.", "Counting from the valence-band top, the study from r²SCAN+rVV10's energies, in the same gap, has (+1/0) at 0.88 eV; (0/−1) at 0.98 eV.", "At a charge of +1, it has 1 P at 2.28 Å, where Se had 1 P at 2.19 Å. At a charge of −1, it has 1 In at 2.59 Å and 1 P at 3.03 Å, where Se had 1 P at 2.19 Å and 1 In at 2.78 Å, and lies 0.7 Å off the site, and one Ag atom has moved 0.9 Å off its site.", "Not every starting structure settled in the search for a distortion that traps an electron at a charge of +1, so a lower state at a charge of 0 may have been missed."], "on_the_method": {"known_error": "Twenty donors' levels were 0.13 eV from measured ones on average, but the eight deeper than 0.1 eV were 0.3 off and the worst 1.2."}}, "run_times": {"this_property": ["Our DFT code, r²SCAN single point, 2 runs (20 atoms): 15 s (32 k-points) and 25 s (108 k-points) on 4 vCPUs (AMD EPYC).", "Our DFT code, r²SCAN single point with band energies, 5 runs (20 atoms, 75 k-points): from 8 s (bands at 15 k-points) to 16 s (bands at 55 k-points) on 16 vCPUs (AMD EPYC), summing to 51 s.", "Our DFT code, HSE06 single point with band energies (20 atoms, 48 k-points, bands at 2 k-points): 2.8 min on 32 vCPUs (AMD EPYC).", "Our DFT code, HSE06 single point (20 atoms, 48 k-points): 3.5 min on 16 vCPUs (AMD EPYC).", "Our DFT code, r²SCAN single point with band energies (20 atoms, 48 k-points, bands at 4 k-points): 24 s on 4 vCPUs (AMD EPYC).", "Our DFT code, r²SCAN DFPT Γ-point phonons, permittivity and Born charges with their ground state (20 atoms, 75 k-points, further k-points of its own for the field's response): 3.4 min on 16 vCPUs (AMD EPYC).", "pydefect, finite-size charge corrections, 40 runs: 2 to 5 s each on 4 vCPUs (AMD EPYC), summing to 1.9 min.", "Its runs, timed or not, include those on the perfect crystal, and the semilocal search for the defect's structures."]}}